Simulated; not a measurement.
{"formula": "HfTiFeIr", "space_group": "F-43m", "property": "Mössbauer parameters", "of": {"nucleus": "193Ir"}, "method": {"name": "r²SCAN", "program": "dft", "known_error": "In our tests its isomer shifts missed 7 measured ones by 0.12 mm/s on average, of a range of 2.5, but none was in an alloy."}, "notes": ["The parameters are for atoms at rest. They are calculated with harder PAW data than usual. Velocities are for the γ ray of 73 keV.", "The hyperfine field rests on the calculated magnetic order, leaves out its orbital and dipolar parts, which can be as large, and isn't given as a value. It has hardly been tested at this nucleus, and may be several times off.", "The isomer shift is against Ir metal, from the density at the nucleus by a straight line that is fitted to the measured shifts of 7 sites. So few sites make the known error itself unsure, and five of them are complex ions, which we calculated in salts of our own choice.", "The values leave out spin–orbit coupling.", "The remaining notes are on the crystal's structure and ground state.", "r²SCAN puts the magnetic metals Cr, Fe and Co too low in energy beside many of their compounds, so one that has been made can seem unstable, most of all where that element is among its competing phases.", "r²SCAN can give a metal moments that are too large, or that the real one lacks, and can choose the wrong order."], "values": {"sites": {"Ir": {"isomer_shift_mm_per_s": 2.21, "quadrupole_splitting_mm_per_s": 0, "contact_hyperfine_field_T": null}}}, "structure": {"cell": {"a": 6.288}, "sites": [["Hf", "4a", 0, 0, 0], ["Ti", "4b", 0.5, 0.5, 0.5], ["Fe", "4c", 0.25, 0.25, 0.25], ["Ir", "4d", 0.75, 0.75, 0.75]], "relaxed_in": "r²SCAN", "starting_structure": "a calculated one from the Alexandria database"}, "ground_state": {"method": "r²SCAN", "program": "dft", "energy_above_hull_meV_per_atom": 47, "magnetic_order": "ferrimagnetic"}, "notes_on_the_results": {"notes": ["At Ir the calculation gives a contact hyperfine field of +122.0 T, counted as positive along the crystal's net spin moment.", "By Löwdin's projections, Ir's d orbitals hold 7.94 electrons. These counts move charge from anions to cations, so they compare only between sites with like neighbours, and to about 0.03 electron."]}, "run_times": {"this_property": ["r²SCAN single point with electric field gradients (4 atoms, 25×25×25 k-mesh, spin-polarised, 800 eV cutoff): 1.8 min on 16 vCPUs (AMD EPYC).", "r²SCAN single point with electric field gradients (4 atoms, 18×18×18 k-mesh, spin-polarised, 800 eV cutoff): 2.1 min on 4 vCPUs (AMD EPYC).", "r²SCAN single point (4 atoms, 15×15×15 k-mesh, spin-polarised): 55 s on 4 vCPUs (AMD EPYC).", "Together these used 41 vCPU-minutes."]}}